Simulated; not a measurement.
{"property": "core-level binding energies and their shifts (XPS)", "surface": "α-cristobalite SiO₂(101) with 4.9 single silanols per nm²", "species": "What this step leaves on the surface.", "step": "Co-reactant's ligand exchange, on α-cristobalite SiO₂(101) with 4.9 single silanols per nm²: first Hf(MeCp)₂Me(OMe) binds at O–H and loses Me as CH₄; and in this step NH₃ replaces the grafted group's OMe with NH₂, releasing MeOH", "equation": "O–Hf(MeCp)₂(OMe)* + NH₃ → O–Hf(MeCp)₂(NH₂)* + MeOH", "notation": "A star marks what is bound to the surface. The atoms before a grafted atom count the surface's hydrogens that its ligands have taken, and it may be bonded to more. MeCp is methylcyclopentadienyl, Me is methyl and OMe is methoxo.", "molecules": ["Hf(MeCp)₂Me(OMe), methoxo(methyl)bis(methylcyclopentadienyl)hafnium", "NH₃, ammonia", "MeOH, methanol"], "structure_from": "r²SCAN+rVV10 in our DFT code relaxed it, after a search with a learned potential. In that functional the step's energy is +0.70 eV, where a negative one is downhill. That doesn't show that the step occurs, and the product may have lower forms.", "series": ["Core levels after a step on α-cristobalite SiO₂(101) with 4.9 single silanols per nm²: first M(MeCp)₂Me(OMe) binds at O–H and loses Me as CH₄; and in this step NH₃ replaces the grafted group's OMe with NH₂, releasing MeOH, changing the central atom M", "Core levels after a step on α-cristobalite SiO₂(101) with 4.9 single silanols per nm²: first Hf(MeCp)₂Me(OMe) binds at O–H and loses Me as CH₄; and in this step HY replaces the grafted group's OMe with Y, releasing MeOH, changing the molecule HY"], "slab": "The slab was cut from the bulk crystal, with two sheets of tetrahedra. Its lowest layers are held at the bulk's places, and their cut bonds are capped with H. Its top was annealed with the learned potential PET-MAD-S 1.6, and r²SCAN+rVV10 then chose among several forms. Here its cell has 64 O, 32 Si, 31 H, Hf, 12 C and N in all, on 1.63 nm², which makes 0.61 of the added species per nm².", "definition": "A binding energy is the energy that takes one electron out of that atom's core shell, with the other electrons relaxed and the nuclei held, as in the main line of an X-ray photoelectron spectrum (XPS). It counts from the clean face's vacuum level, with the substrate's own lines held where they are on the clean face, as spectra are aligned in practice. A measured spectrum counts from the sample's Fermi level, and so lies several eV lower, so it's the distances between the lines here, the substrate's included, that compare with one. A shift is this line less the other, so that a positive one is a higher binding energy. Its initial-state part is the change in the depth of the shell's Kohn–Sham level without a hole, and its final-state part is the rest, which is negative where the hole is better screened. Satellites, multiplets and vibrations are left out.", "method": "Plane-wave PAW DFT in VASP 6.6.1, in r²SCAN, HSE06 and PBEsol, all on that one structure, with a cutoff of 450 eV, real-space projectors, Gaussian smearing of 0.05 eV, the Γ point, and the Coulomb kernel cut off across the vacuum. The PAW files are O, Si_GW, H, Hf_sv_GW, C and N_GW. Each energy is the difference of two self-consistent total energies, with and without the hole (ΔSCF). The hole is spherical and has no spin, and the rest of the core is frozen. The runs have no spin. The electron leaves the slab. Our own classical correction turns the thin slab, with a hole in every cell, into a thick solid with one hole. It treats the hole as a charge in a layered dielectric (after Komsa and Pasquarello, Phys. Rev. Lett. 110, 095505, 2013), whose permittivity is the slab's own answer to a field in r²SCAN. With a hole the bands' fillings are held, with few or no empty bands, so VASP's warnings of too few bands and of their order are expected. The energy is minimised until a step gains under 3 meV, or for at most 16 steps (twice, if those still gain over 30), in PBEsol from the ground state's orbitals, and then in each other functional from the last one's. That aims at the state which grows out of the ground state, though where the hole pulls an empty level down, electrons can drift into it. Charges are Bader's, from critic2, and count the hole's own. They're only a rough guide to a shift, since a hole makes its atom's basin swell, and the border between two atoms of one element moves easily. So a species' gain of Bader electrons overstates what the hole draws from the slab, most of all where its atom is bonded to the surface. A bond here is a distance within about 0.4 Å of the sum of two covalent radii.", "scale": "The calculation gives only differences, so each functional is made to match one measured line of each element, which no shift depends on: Hf 4f7/2 at 14.2 eV from the Fermi level in hafnium (as given by the X-Ray Data Booklet), with HSE06 made to match r²SCAN on HfCl4 gas instead; N 1s at 405.52 eV in NH3 gas (as given by Jana and Herbert, 2023); C 1s at 290.84 eV in CH4 gas (as given by Wang and Chong, 2025); O 1s at 539.9 eV in H2O gas (as given by Ozaki et al., 2016); Si 2p3/2 at 107.1 eV in SiH4 gas (our estimate from the 107.3 eV that Ozaki et al., 2016 give for Si 2p, which we take for the doublet's centre). ", "known_errors": "Our lab check was on OH, water and small molecules on oxides, half of them on TiO₂. r²SCAN missed 14 measured shifts between two lines of one element in one sample by 0.30 eV on average, or 11% of their mean size (HSE06 by 0.31 eV and PBEsol by 0.29 eV), and by 1.1 at most, and had the right sign in 14 of the 14 of 0.2 eV or more. It missed 4 distances between lines of unlike elements by 0.34 eV on average, or 0.16% (HSE06 by 0.26 eV and PBEsol by 0.53 eV), and by 0.5 at most. That met our own marks. It had no case like this one, with such a species on this sort of substrate, so these values' errors may be larger. A transition metal's own line in a compound is less sure: r²SCAN missed 6 measured shifts of Ti, Cr, Fe and Co between gases by 0.45 eV on average, or 18% (HSE06 by 0.30 eV). The scale of Hf is set in a metallic crystal, and carries over to other materials less well. On such scales r²SCAN's binding energies of gases were off from measurements by -0.1 to +0.1 eV for Sn, -1.2 to -0.3 eV for Ti, -1.1 to -0.3 eV for Cr, +0.3 to +0.4 eV for Fe and +0.2 to +0.9 eV for Co (at most 0.3%), and no other element was tested. A distance between such a line and another element's has that error too, and shifts between like compounds should be surer. On the molecules by which we chose the PAW files, r²SCAN's shifts differed on average from those of all-electron PySCF, whose whole core relaxes, by 0.04 eV for Hf (2%; 3 molecules; 0.25 eV in the final-state part alone), 0.04 eV for N (1%; 8 molecules; 0.02 eV in the final-state part alone), 0.05 eV for C (1%; 10 molecules; 0.03 eV in the final-state part alone), 0.03 eV for O (2%; 8 molecules; 0.05 eV in the final-state part alone) and 0.18 eV for Si (7%; 6 molecules; 0.11 eV in the final-state part alone). In tests on a few insulators and semiconductors, a line moved by 0.03 eV on average and 0.16 at most with the holes twice as far apart, at the same coverage (21 holes, in PBEsol); by 0.03 eV on average and 0.10 at most with a thicker slab (9 holes, in PBEsol); by 0.01 eV on average and 0.08 at most with a finer k-mesh (15 holes, in PBEsol); by 0.03 eV on average and 0.13 at most with a cutoff of 600 eV and exact projectors (9 holes, in r²SCAN). Between our thin slabs of one compound, the distance of the substrate's own lines from each other varies by up to about 0.4 eV (0.7 in SrTiO₃). No shift of a surface species from a free molecule was checked against measurements, and such a one also has the error of the face's vacuum level. The lines are for this coverage, and include the field of the species in the other cells. In three PBEsol tests outside metals, a quarter of the coverage moved a line by 0.14 to 0.37 eV, or 14 to 27% of the species' change to the vacuum level. A line also depends on its structure: bonds 0.02 Å shorter moved one molecule's Hf 4f by 0.22 eV.", "substrate": {"about": "Its own lines are of a hole on one atom near the clean slab's middle, which is only 4 Å under its outermost atoms, moved by their initial-state shifts to the mean of that element's atoms there.", "binding_energy_eV": {"Si 2p3/2": {"r²SCAN": 108.64, "HSE06": 108.69, "PBEsol": 108.4}, "O 1s": {"r²SCAN": 537.97, "HSE06": 537.95, "PBEsol": 537.94}}, "electronic_permittivity_in_the_slab's_middle_in_r²SCAN": 2.2, "change_of_the_vacuum_level_from_the_clean_face's_in_r²SCAN_eV": -0.89}, "lines": [{"line": "Hf 4f7/2", "atom": "Hf1", "which_is": "Hf in C12H16HfN, bonded to N and 10 C, and to O of the surface", "atoms_like_it_with_itself": 1, "bond_lengths_ang": {"N": [2.11], "C": "2.48 to 2.59", "surface O": [2.0]}, "height_over_the_clean_face's_outermost_heavy_atom_ang": 2.0, "binding_energy_eV": {"r²SCAN": 21.6, "HSE06": 21.49, "PBEsol": 21.33}, "shifts": [{"from": "free Hf(MeCp)2Me(OMe)'s Hf bonded to O and 11 C", "eV": {"r²SCAN": 0.77, "HSE06": 0.8, "PBEsol": 0.71}, "initial-state_part_in_r²SCAN_eV": 1.31, "final-state_part_in_r²SCAN_eV": -0.54}], "in_r²SCAN": {"bader_charge_without_and_with_the_hole_e": [2.29, 2.23], "species'_gain_of_bader_electrons_with_the_hole": 0.18, "correction_for_the_hole's_images_already_included_eV": 2.28}}, {"line": "N 1s", "atom": "N2", "which_is": "N in C12H16HfN, bonded to 2 H and Hf", "atoms_like_it_with_itself": 1, "bond_lengths_ang": {"H": [1.01, 1.01], "Hf": [2.11]}, "hydrogen_bonds": ["accepted from O, 2.14 Å from the H", "accepted from O, 1.95 Å from the H"], "height_over_the_clean_face's_outermost_heavy_atom_ang": 1.8, "binding_energy_eV": {"r²SCAN": 403.43, "HSE06": 403.43, "PBEsol": 403.52}, "shifts": [{"from": "free NH3's N bonded to 3 H", "eV": {"r²SCAN": -2.09, "HSE06": -2.09, "PBEsol": -2.0}, "initial-state_part_in_r²SCAN_eV": 0.47, "final-state_part_in_r²SCAN_eV": -2.56}], "in_r²SCAN": {"bader_charge_without_and_with_the_hole_e": [-1.42, -1.32], "species'_gain_of_bader_electrons_with_the_hole": 0.13, "correction_for_the_hole's_images_already_included_eV": 2.25}}, {"line": "C 1s", "atom": "C3", "which_is": "C in C12H16HfN, bonded to H, 2 C and Hf", "atoms_like_it_with_itself": 8, "bond_lengths_ang": {"H": [1.08], "C": [1.42, 1.42], "Hf": [2.53]}, "height_over_the_clean_face's_outermost_heavy_atom_ang": 4.1, "binding_energy_eV": {"r²SCAN": 290.13, "HSE06": 290.22, "PBEsol": 290.2}, "shifts": [{"from": "free Hf(MeCp)2Me(OMe)'s C bonded to H, 2 C and Hf (the mean of 8 such atoms, at 289.80 eV in r²SCAN, which lie from 289.61 to 289.94)", "eV": {"r²SCAN": 0.33, "HSE06": 0.34, "PBEsol": 0.3}, "initial-state_part_in_r²SCAN_eV": 0.85, "final-state_part_in_r²SCAN_eV": -0.52}], "in_r²SCAN": {"bader_charge_without_and_with_the_hole_e": [-0.12, -1.28], "species'_gain_of_bader_electrons_with_the_hole": 0.1, "range_of_the_like_atoms'_initial-state_shifts_from_this_one_eV": [-0.26, 0.17], "correction_for_the_hole's_images_already_included_eV": 2.35}}, {"line": "C 1s", "atom": "C4", "which_is": "C in C12H16HfN, bonded to 3 C and Hf", "atoms_like_it_with_itself": 2, "bond_lengths_ang": {"C": [1.41, 1.42, 1.49], "Hf": [2.59]}, "height_over_the_clean_face's_outermost_heavy_atom_ang": 3.1, "binding_energy_eV": {"r²SCAN": 290.45, "HSE06": 290.55, "PBEsol": 290.55}, "shifts": [{"from": "free Hf(MeCp)2Me(OMe)'s C bonded to 3 C and Hf", "eV": {"r²SCAN": 0.45, "HSE06": 0.46, "PBEsol": 0.43}, "initial-state_part_in_r²SCAN_eV": 0.94, "final-state_part_in_r²SCAN_eV": -0.49}], "in_r²SCAN": {"bader_charge_without_and_with_the_hole_e": [-0.18, -1.26], "species'_gain_of_bader_electrons_with_the_hole": 0.09, "range_of_the_like_atoms'_initial-state_shifts_from_this_one_eV": [0.0, 0.11], "correction_for_the_hole's_images_already_included_eV": 2.32}}, {"line": "C 1s", "atom": "C5", "which_is": "C in C12H16HfN, bonded to 3 H and C", "atoms_like_it_with_itself": 2, "bond_lengths_ang": {"H": [1.09, 1.09, 1.09], "C": [1.49]}, "height_over_the_clean_face's_outermost_heavy_atom_ang": 3.1, "binding_energy_eV": {"r²SCAN": 290.8, "HSE06": 290.83, "PBEsol": 290.77}, "shifts": [{"from": "free Hf(MeCp)2Me(OMe)'s C bonded to 3 H and C", "eV": {"r²SCAN": 0.3, "HSE06": 0.33, "PBEsol": 0.28}, "initial-state_part_in_r²SCAN_eV": 0.81, "final-state_part_in_r²SCAN_eV": -0.51}], "in_r²SCAN": {"bader_charge_without_and_with_the_hole_e": [-0.04, -1.11], "species'_gain_of_bader_electrons_with_the_hole": 0.07, "range_of_the_like_atoms'_initial-state_shifts_from_this_one_eV": [0.0, 0.15], "correction_for_the_hole's_images_already_included_eV": 2.34}}, {"line": "O 1s", "atom": "O6", "which_is": "surface O bonded to Si, and to Hf of the species", "atoms_like_it_with_itself": 1, "bond_lengths_ang": {"Si": [1.59], "species Hf": [2.0]}, "height_over_the_clean_face's_outermost_heavy_atom_ang": 0.1, "binding_energy_eV": {"r²SCAN": 536.29, "HSE06": 536.24, "PBEsol": 536.37}, "shifts": [{"from": "the substrate's own line", "eV": {"r²SCAN": -1.69, "HSE06": -1.71, "PBEsol": -1.57}, "initial-state_part_in_r²SCAN_eV": -0.93, "final-state_part_in_r²SCAN_eV": -0.76}], "in_r²SCAN": {"bader_charge_without_and_with_the_hole_e": [-1.47, -0.84], "correction_for_the_hole's_images_already_included_eV": 2.17}}], "agreement_of_the_functionals": {"shifts_whose_sign_they_agree_on": 6, "shifts_whose_sign_they_disagree_on": 0, "their_mean_span": "0.07 eV, or 7% of the shifts' mean size"}, "clean_face's_top_atoms'_binding_energies_in_r²SCAN_eV": ["O bonded to H and Si, 0.3 Å deep: 538.52", "O bonded to 2 Si, 1.3 Å deep: 538.13", "O bonded to 2 Si, 1.9 Å deep: 538.04", "O bonded to 2 Si, 2.9 Å deep: 537.98"], "structure": {"about": "In Å, with z along the outward normal. The atoms with lines are numbered, and the rest of the species and the slab's nearest atoms follow.", "cell_ang": [[12.857, 0.0, 0.0], [-2.052, 12.692, 0.0], [0.0, 0.0, 24.0]], "atoms": ["Hf1 0.00 0.00 0.00", "N2 -1.98 0.70 -0.26", "C3 -0.57 -1.35 2.07", "C4 -1.39 -1.91 1.05", "C5 -2.88 -2.00 1.07", "O6 0.42 -0.52 -1.88", "C 0.78 1.79 1.60", "C 0.16 2.53 0.57", "C -0.98 3.48 0.71", "C 0.90 2.29 -0.62", "C 2.00 1.47 -0.31", "C 1.93 1.15 1.06", "H 0.45 1.75 2.63", "H -1.54 3.59 -0.22", "H -0.60 4.47 0.97", "H -1.67 3.18 1.50", "H 0.66 2.70 -1.59", "H 2.74 1.10 -1.01", "H 2.64 0.55 1.61", "C -0.54 -2.46 0.07", "C 0.80 -2.29 0.50", "C 0.78 -1.62 1.74", "H -0.92 -0.85 2.96", "H -3.32 -1.18 1.65", "H -3.19 -2.93 1.55", "H -3.30 -1.99 0.07", "H -0.84 -2.93 -0.85", "H 1.69 -2.59 -0.05", "H 1.64 -1.35 2.33", "H -2.19 1.61 0.11", "H -2.76 0.10 0.00", "Si 0.64 0.05 -3.35", "H -2.85 1.80 -1.61", "H -2.53 -0.45 -1.98", "H 1.64 -4.12 -2.00", "O 1.92 1.05 -3.36", "O 0.73 -4.28 -2.28", "O -3.21 -1.08 -2.28", "O -3.44 2.49 -1.98", "O -0.68 0.90 -3.78", "O 0.84 -1.11 -4.48", "O 0.69 4.31 -4.05", "O -1.82 4.16 -3.34", "O 3.99 -3.91 -2.01", "O 2.46 5.40 -2.36", "Si 2.98 1.79 -4.32", "O -2.36 -3.04 -3.88", "Si 2.24 4.72 -3.83", "O 3.11 3.37 -3.96", "O 4.44 1.17 -4.04", "Si -3.10 3.17 -3.42"]}, "run_times": ["the ground state of a slab in VASP, in PBEsol and then r²SCAN and then HSE06, with its answer to a field (141 atoms): 2,220 s on 16 vCPUs (AMD EPYC).", "a core hole of a slab in VASP, in PBEsol and then r²SCAN and then HSE06, 6 runs (141 atoms): 988 to 1,593 s each on 16 vCPUs (AMD EPYC, Intel Xeon)."]}